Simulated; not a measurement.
{"formula": "CaAu2F12", "space_group": "P-4m2", "property": "Seebeck coefficient against doping and temperature", "of": {"carriers": "holes"}, "method": {"name": "Boltzmann equation at a constant relaxation time, on r²SCAN's bands with spin–orbit coupling and without rVV10", "program": "The DFT code and BoltzTraP2 26.3.1"}, "notes": ["BoltzTraP2 interpolated the bands from 42 k-points that symmetry leaves distinct, and misses further points near the edges by about 1 meV.", "Each mass is that of one parabolic band with as many holes and the same conductivity or Seebeck coefficient.", "The values without an axis are for grains of all orientations side by side.", "While one sign of carrier conducts, the coefficient depends on how the relaxation time changes with energy, and not on its length. The second set of values has scattering in proportion to the density of states, which in doped crystals missed measurements by more, nearly always falling short, and sometimes had the wrong sign.", "Doping only moves the Fermi level in the static crystal's bands, which is crude at 10²¹ per cm³. Phonon drag and polarons are left out, and whether the crystal can be so doped or so heated isn't calculated.", "The remaining notes are on the crystal's structure and ground state.", "A real form can lie above another if it is made at high pressure or temperature. DFT can also misrank two forms, as r²SCAN puts rutile above anatase, and hcp Co above bcc.", "In our tests on compounds of Rh, Ir, Pd, Pt or Au with oxygen or a halogen, the gap in r²SCAN+rVV10 was typically 30 to 50% narrower than HSE06's, which may itself be too wide."], "caution": "Some of these results are doubtful; see the notes after them.", "values": {"net_doping_per_cm3": [1e+18, 1e+19, 1e+20, 1e+21], "seebeck_coefficient_microvolt_per_K": {"300 K": [701, 504, 309, 139], "600 K": [782, 584, 386, 191], "900 K": [810, 612, 414, 214]}, "seebeck_coefficient_with_scattering_by_density_of_states_microvolt_per_K": {"300 K": [621, 424, 231, 76], "600 K": [723, 525, 328, 142], "900 K": [771, 573, 375, 181]}, "seebeck_coefficient_by_axis_microvolt_per_K": {"a": {"300 K": [696, 498, 304, 138], "600 K": [786, 587, 390, 197], "900 K": [817, 619, 420, 222]}, "c": {"300 K": [707, 509, 314, 140], "600 K": [778, 580, 382, 185], "900 K": [803, 605, 406, 206]}}, "conductivity_over_relaxation_time_1e18_per_ohm_m_s": {"300 K": [0.0057, 0.057, 0.56, 5.1], "600 K": [0.0042, 0.042, 0.42, 3.8], "900 K": [0.0032, 0.031, 0.31, 2.9]}, "conductivity_over_relaxation_time_by_axis_1e18_per_ohm_m_s": {"a": {"300 K": [0.0044, 0.044, 0.43, 3.7], "600 K": [0.0032, 0.032, 0.32, 2.9], "900 K": [0.0025, 0.025, 0.24, 2.3]}, "c": {"300 K": [0.0083, 0.083, 0.83, 7.7], "600 K": [0.0062, 0.062, 0.62, 5.7], "900 K": [0.0045, 0.045, 0.45, 4.1]}}, "fermi_level_below_the_valence_band_top_eV": {"300 K": [-0.14, -0.08, -0.02, 0.06], "600 K": [-0.35, -0.24, -0.12, 0.02], "900 K": [-0.59, -0.41, -0.23, -0.04]}, "conductivity_mass_in_electron_masses": {"300 K": [4.9, 4.9, 5.0, 5.6], "600 K": [6.7, 6.7, 6.7, 7.3], "900 K": [8.9, 8.9, 9.0, 9.7]}, "seebeck_mass_in_electron_masses": {"300 K": [5.0, 5.0, 5.1, 5.5], "600 K": [4.7, 4.7, 4.7, 4.4], "900 K": [3.9, 3.9, 3.9, 3.6]}, "highest_power_factor_over_relaxation_time_1e10_W_per_m_K2_s": {"300 K": 9.8, "600 K": 14, "900 K": 13}, "doping_at_that_power_factor_per_cm3": {"300 K": 9e+20, "600 K": 1e+21, "900 K": 1e+21}, "seebeck_coefficient_at_that_power_factor_microvolt_per_K": {"300 K": 146, "600 K": 191, "900 K": 214}, "gap_of_these_bands_eV": 2.09}, "structure": {"cell": {"a": 6.015, "c": 6.465}, "sites": [["Ca", "1a", 0, 0, 0], ["Au", "2g", 0, 0.5, 0.2391], ["F", "2g", 0, 0.5, 0.5316], ["F", "2g", 0, 0.5, 0.9435], ["F", "8l", 0.2066, 0.2579, 0.2282]], "relaxed_in": "r²SCAN+rVV10", "starting_structure": "a calculated one from the Materials Project"}, "ground_state": {"method": "r²SCAN+rVV10", "program": "dft", "energy_above_hull_meV_per_atom": 34, "magnetic_order": "none"}, "notes_on_the_results": {"notes": ["The bands have a gap of 2.09 eV, against a gap of 2.18 eV without spin–orbit coupling.", "Within 0.3 eV of their top, the valence bands have maxima at Γ (one valley) and at M (one valley, 0.11 eV lower). Valleys with a barrier of under 15 meV between them count as one.", "The highest power factor is sought among the dopings of 10¹⁷ to 10²¹ per cm³ that give the coefficient the carriers' own sign, and leave the Fermi level within 0.5 eV of the gap. At 600 and 900 K it is still rising at one of those limits.", "The remaining notes are on the crystal's structure and ground state.", "The crystal lies 34 meV per atom above another structure of this formula, one built by analogy in space group C2."], "on_the_method": {"known_error": "In our only tests with gaps over 1 eV in r²SCAN, on three oxides and TiCoSb, whose gaps reach 2.2 eV, it fell short of all 14 measured coefficients, typically by a third."}}, "run_times": {"this_property": ["r²SCAN single point, 2 runs (15 atoms): 10 s (36 k-points) and 17 s (144 k-points) on 4 vCPUs (AMD EPYC).", "r²SCAN single point with band energies, 2 runs (15 atoms, 36 k-points): 17 s (bands at 27 k-points) and 22 s (bands at 54 k-points) on 4 vCPUs (AMD EPYC).", "r²SCAN+SOC single point with band energies, 2 runs (15 atoms, 36 k-points): 28 s (bands at 26 k-points) and 34 s (bands at 52 k-points) on 16 vCPUs (AMD EPYC).", "BoltzTraP2, band interpolation and Boltzmann transport (15 atoms, 22 bands, 42 irreducible k-points): 6 s on 4 vCPUs (AMD EPYC).", "BoltzTraP2, band interpolation and search for valleys (15 atoms, 22 bands, 42 irreducible k-points): 2 s on 4 vCPUs (AMD EPYC).", "Together these used 21 vCPU-minutes."]}}